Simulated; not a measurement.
{"property": "binding of a point defect to a dislocation", "host": "Si", "host_structure": "diamond-cubic", "dislocation": "90° Shockley partial", "burgers_vector": "1/6⟨112⟩, 2.22 Å long", "line": "⟨110⟩", "glide_plane": "{111}", "form": "glide set, with the single-period reconstruction, which in r²SCAN lies 0.06 eV/Å above the lowest form found", "defect": "interstitial V", "series": ["Interstitials at the 90° Shockley partial (single period) in Si, by defect", "Interstitial V at the dislocations of Si, by dislocation", "Interstitial V at the 90° Shockley partial (single period) in diamond-cubic elements, by host"], "definition": "The defect's energy in the perfect crystal less that at its best place found at the core, each over the same cell without it, so that a positive value means attraction. The defect is defined by the atoms added and removed, and may take any shape. The main value has the Fermi level at the middle of each method's own gap, and on each side the charge that HSE06 makes stable there, among those found. The cores' own bands keep their filling.", "cell": "A periodic cell of 576 atoms, 15.4 Å long along the line, has two straight dislocations of opposite sign, joined by a ribbon of intrinsic stacking fault. Each lies 19 Å from the nearest other, and the cell was strained to cancel its mean stress, except along the line. One dislocation takes the defect.", "method": "Plane-wave PAW DFT in our DFT code, at 0 K, with no vibrations or spin–orbit coupling. Every run has a cutoff of 330 eV (the middle of its fade, and below the program's default for many elements) and Gaussian smearing of 0.01 eV. r²SCAN relaxed the structures, at its own lattice. The values in HSE06 and a dielectric-dependent r²SCAN hybrid (8.5% exact exchange, which is 1/ε∞ in r²SCAN) are single points on those. Each supercell's energy follows our DFT code's search for lower electronic states, magnetic ones included. The reference is a perfect supercell of 576 atoms with the same length along the line. Forces are under 0.02 eV/Å, at the k-point (¼, ¼, ¼). Charged cells have Kumagai and Oba's correction, with r²SCAN's static permittivity (a mean of 11.7), and the two cells are aligned by the potential at the atoms farthest from the cores. A charge counts only where our own test finds its carriers bound to the defect, and not spread through the cell or along a core. A carrier that only a hybrid's own relaxation would trap is missed.", "search": "At the core the learned potential PET-OMat made 96 relaxations, from unlike hollows and other places and from random leaps. At each charge of the main search another learned potential relaxed 76 starts. In 224 more in all, the interstitial had changed places with a near atom. DFT relaxed 26 structures: the lowest of those, and at other charges its own lowest, and some for their likeness to the crystal's best. The perfect crystal was searched likewise, with 3 in DFT.", "known_errors": "This kind of calculation missed its small check against measurements. In Si, r²SCAN binds neutral O 44% and neutral B 90% more strongly than measured, and neutral Au 53% more weakly, though measurements average over sites. A weaker check of sites, mostly against images of nitride alloys, passed with 9 of 10: in eight cases in GaN, AlN and diamond (four from one experiment) r²SCAN puts the solute on the observed side of the core, as its size alone would, and in GaN it picks the dislocation that gathers more Al, but not the one that gathers more Mg. Binding energies in other hosts, and the charge levels, are unchecked. In 15 repeats, a cell with 1.8 times the atoms changed r²SCAN's binding by 0.025 eV (3%) on average, and by up to 0.08 eV (20%) for a charged dopant in GaAs. In 5, a longer line changed it by 0.016 eV (1%) on average. In 29 random cases, two searches from different seeds, one twice as wide and neither with exchanges of atoms, gave main values within 0.05 eV in 25. For a vacancy and an interstitial in SiC they differed by 0.6 and 0.7 eV (19 and 66%). In 6 cases the energy at some charge differed by over 0.1 eV, so the other charges and the levels are less sure. On 67 bindings in 14 semiconductors, r²SCAN in VASP differed by 0.024 eV (2%) on average, and at most by 0.18 eV (43%), for Cu in InP. That leaves out five in which VASP ended in another spin state, and those in which it gave no value. In 58 tests of r²SCAN, PBEsol and RPBE on small cells, these settings gave forces within 0.5% of those at 600 eV with the default cores.", "doubts": ["Some of these results are doubtful; see the notes after them."], "charge": {"at_the_core": 1, "in_the_perfect_crystal": 1}, "binding_energy_eV": {"r²SCAN": 0.34, "HSE06": 0.39, "dielectric-dependent r²SCAN hybrid": 0.37}, "by_charge": {"+2": {"r²SCAN at the core": "10 Si at 2.53–2.99 Å, 3.0 μB", "r²SCAN in the perfect crystal": "10 Si at 2.47–2.76 Å, 3.0 μB", "binding_eV": {"r²SCAN": 0.18, "HSE06": 0.22}}, "+1": {"r²SCAN at the core": "10 Si at 2.53–3.01 Å, 4.0 μB", "r²SCAN in the perfect crystal": "10 Si at 2.47–2.75 Å, 4.0 μB", "binding_eV": {"r²SCAN": 0.34, "HSE06": 0.39}}, "0": {"r²SCAN at the core": "10 Si at 2.45–2.93 Å, 3.0 μB", "r²SCAN in the perfect crystal": "10 Si at 2.48–2.73 Å, 5.0 μB", "binding_eV": {"r²SCAN": 0.57, "HSE06": 0.61}}, "−1": {"r²SCAN at the core": "8 Si at 2.33–2.70 Å, 2.0 μB, but not stable while the clean core is neutral, so the core itself may hold these carriers", "r²SCAN in the perfect crystal": "not calculated"}, "−3": {"r²SCAN at the core": "leaves electrons in a band", "r²SCAN in the perfect crystal": "not calculated"}}, "charge_levels": {"about": "Transitions between the charges that count, in eV above the perfect crystal's valence edge, so with no shallow, hydrogen-like ones. HSE06 has only the charges that r²SCAN makes stable in or near its gap, at the core or in the crystal. The core's are given only within the window in which the clean core stays neutral, as judged by the clean array's bands and by opening a bond to trap two carriers.", "r²SCAN": {"crystal's_gap": 0.77, "in_the_perfect_crystal": {"+2/+1": 0.21, "+1/0": 0.57}, "window": [0.08, 0.59], "binding_eV_with_the_Fermi_level_at_the_window's_ends": [0.21, 0.57]}, "HSE06": {"crystal's_gap": 1.15, "in_the_perfect_crystal": {"+2/+1": 0.44, "+1/0": 1.0}, "window": [0.1, 0.98], "at_the_core": {"+2/+1": 0.27}, "binding_eV_with_the_Fermi_level_at_the_window's_ends": [0.22, 0.62]}}, "by_place": {"about": "r²SCAN's binding at each unlike place that it relaxed, with the charge +1 there and in the perfect crystal.", "columns": ["x from the core's middle (Å)", "y", "the clean site's volume (% over the crystal's)", "nearest atoms", "binding (eV)"], "rows": [[-2.8, 1.1, 1.7, "10 Si at 2.53–3.01 Å", 0.34], [0.8, -1.9, -2.9, "10 Si at 2.39–2.94 Å, with 2 μB, for 4 in the crystal", 0.26], [-3.0, 1.0, 0.9, "10 Si at 2.42–2.94 Å, with 2 μB, for 4 in the crystal", 0.26], [-3.3, -1.1, -1.0, "10 Si at 2.43–2.90 Å", 0.23], [-0.6, -1.4, -1.7, "8 Si at 2.29–2.69 Å, with 2 μB, for 4 in the crystal", 0.14], [2.8, 4.4, 3.7, "10 Si at 2.48–2.89 Å", 0.12], [-1.5, -5.2, -4.5, "10 Si at 2.45–2.72 Å", 0.06]]}, "structures_in_r²SCAN": {"about": "Of the main states. Atoms are given in Å from the guest, with z along the line, and at the core y normal to {111}. The crystal's nearest neighbours are 2.36 Å apart. An interstitial's clean site is the six nearest atoms of the clean cell. A Löwdin charge depends on its basis, and suits only a comparison of the two places.", "clean_core": {"period_ang": 3.85, "in_7.70_ang_of_line": {"rings_of_3_4_5_or_7_atoms": {"5": 2, "7": 6}, "atoms_without_their_four_usual_neighbours": {}}, "shortest_and_longest_bonds_ang": {"Si–Si": [2.31, 2.45]}, "least_and_greatest_bond_angle_deg": [97, 134]}, "at_the_core": {"ang_from_the_core's_middle": 3.0, "side": "away from the extra half-plane (stretched)", "clean_site's_Voronoi_volume_percent_over_the_crystal's": 1.7, "electron's_potential_energy_at_the_clean_site_over_the_far_atoms'_eV": -0.12, "nearest_atoms": "10 Si at 2.53–3.01 Å", "host_atoms_that_moved_over_0.3_bonds": 2, "Lowdin_charge_e": 0.68, "moment_added_to_the_cell_muB": 4.0, "guest's_Hirshfeld_moment_muB": 2.72, "charge_correction_eV": 0.06, "atoms": ["V 0.00 0.00 0.00", "Si 0.11 2.52 -0.18", "Si -2.47 -0.68 -0.20", "Si 2.05 -0.63 1.54", "Si 1.99 -1.67 -0.68", "Si 0.86 -0.73 -2.49", "Si 1.36 1.68 1.73", "Si -2.22 1.71 -0.15", "Si -1.44 -1.55 1.92", "Si 1.20 1.64 -2.14", "Si -1.45 -1.43 -2.22", "Si 0.70 -1.64 3.12", "Si 1.39 -3.90 -0.26"]}, "in_the_perfect_crystal": {"nearest_atoms": "10 Si at 2.47–2.75 Å", "host_atoms_that_moved_over_0.3_bonds": 0, "Lowdin_charge_e": 0.61, "moment_added_to_the_cell_muB": 4.0, "guest's_Hirshfeld_moment_muB": 2.41, "charge_correction_eV": 0.07, "atoms": ["V 0.00 0.00 0.00", "Si -1.17 0.83 2.02", "Si -1.17 0.83 -2.02", "Si 0.00 -2.47 0.00", "Si 2.33 0.82 0.00", "Si 1.12 1.58 1.94", "Si -1.12 -1.58 -1.94", "Si -1.12 -1.58 1.94", "Si 1.12 1.58 -1.94", "Si 2.25 -1.59 0.00", "Si -2.25 1.59 0.00"]}}, "notes_on_the_results": {"doubts": ["With the guest taken out again, the dislocation relaxed up to 0.32 eV below the clean cell in r²SCAN. In every method such a fall is taken off the binding of each state whose core has changed in that way, which for the main one is 0.32 eV in r²SCAN, 0.33 eV in HSE06 and 0.33 eV in the dielectric-dependent r²SCAN hybrid. A state that is only about halfway there is unsure by the whole fall, and a level includes any difference between its two charges' falls."]}, "run_times": ["r²SCAN relaxation of the host alone in the dipole's cell, with a search for lower electronic states, in our DFT code (576 atoms): 340 s on 32 vCPUs (AMD EPYC).", "a search of a defect's sites and shapes, with the learned potential PET-OMat, 2 runs (576 atoms): 184 to 261 s each on 16 vCPUs (AMD EPYC).", "r²SCAN relaxation of the defect in the dipole's cell, with a search for lower electronic states, in our DFT code, 26 runs (577 atoms): 47 to 82 s each on one H100.", "relaxations with a learned potential, and not DFT, 18 runs (577 atoms): 2 to 23 s each on one shared H100.", "r²SCAN relaxation of the host after the guest has left, in the dipole's cell, with a search for lower electronic states, in our DFT code, 5 runs (576 atoms): 26 to 29 s each on one H100.", "HSE06 single point of the defect in the dipole's cell, with a search for lower electronic states, in our DFT code, 6 runs (577 atoms): 62 to 162 s each on one H100.", "HSE06 single point of the host alone in the dipole's cell, with a search for lower electronic states, in our DFT code (576 atoms): 47 s on one H200.", "HSE06 single point of the host after the guest has left, in the dipole's cell, with a search for lower electronic states, in our DFT code (576 atoms): 46 s on one H100.", "r²SCAN relaxation of carriers that the clean core traps, in the dipole's cell, with a search for lower electronic states, in our DFT code, 2 runs (576 atoms): 328 to 1,663 s each on 32 vCPUs (AMD EPYC).", "dielectric-dependent r²SCAN hybrid single point of the defect in the dipole's cell, with a search for lower electronic states, in our DFT code (577 atoms): 206 s on one H100.", "dielectric-dependent r²SCAN hybrid single point of the host alone in the dipole's cell, with a search for lower electronic states, in our DFT code (576 atoms): 59 s on one H200.", "dielectric-dependent r²SCAN hybrid single point of the host after the guest has left, in the dipole's cell, with a search for lower electronic states, in our DFT code (576 atoms): 61 s on one H100.", "r²SCAN relaxation of the host alone in the perfect supercell, with a search for lower electronic states, in our DFT code (576 atoms): 321 s on 32 vCPUs (AMD EPYC).", "r²SCAN relaxation of the defect in the perfect supercell, with a search for lower electronic states, in our DFT code, 3 runs (577 atoms): 47 to 80 s each on one H100.", "HSE06 single point of the defect in the perfect supercell, with a search for lower electronic states, in our DFT code, 3 runs (577 atoms): 63 to 423 s each on one H100.", "HSE06 single point of the host alone in the perfect supercell, with a search for lower electronic states, in our DFT code (576 atoms): 47 s on one H100.", "dielectric-dependent r²SCAN hybrid single point of the defect in the perfect supercell, with a search for lower electronic states, in our DFT code (577 atoms): 531 s on one H100.", "dielectric-dependent r²SCAN hybrid single point of the host alone in the perfect supercell, with a search for lower electronic states, in our DFT code (576 atoms): 56 s on one H200."]}